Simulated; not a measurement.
{"material": "amorphous In₃₈Sn₃₅Zn₂₇ oxide", "family": "amorphous oxide semiconductors", "design": {"base": "Sn", "second": "Zn", "second_percent": 27, "third": "In", "third_percent": 38, "fourth": null, "fourth_percent": 0}, "nominal_atomic_percent": {"In": 14.96, "O": 60.63, "Sn": 13.78, "Zn": 10.63}, "method": "One cell of this glass, which learned potentials quenched from the melt and DFT then relaxed. One cell's values scatter about the glass's. Springs kept the hot anions from pairing. So fast a quench leaves more disorder than a real glass has, and the composition may really crystallise or unmix. VASP then calculated the cells in r²SCAN+rVV10 at one k-point, without spin. A learned potential proposes how the ions follow a strain or a field, and directions in which it slides are pinned. That can leave one cell's modulus a fifth too high. The moduli are Voigt's averages, an upper bound. Neighbours are counted within 1.32 times the cation's usual distance to its three nearest anions, and their means are over the cations. The mean bond length averages each kind of bond's median. The formation energy is from the elements' crystals and molecules, with no correction. The electrons' responses are plain r²SCAN's. The spectrum is of independent electrons on a finer mesh, with the empty bands raised by HSE06's shift. Tauc's line is fitted where α is 30,000 to 200,000 per cm, and no gap is given where it ends well below the cells' lowest transitions. The index is at 633 nm, from ε∞ in a finite field, with that spectrum's dispersion.", "check_against_measurements": {"summary": "Against measurements on dense films and bulk glasses of oxides and oxynitrides, this method's mean error, and its root-mean-square error in a change, were: density 1% low and 5% (45 cases); Young's modulus 18% low and 21% (29 cases); index 1% high and 3% (34 cases); dielectric constant κ 3% low and 37% (76 cases); Tauc gap 13% low and 23% (31 cases, and 1 with no value). Over amorphous materials of all sorts, they were 1% high and 2% for 50 bond lengths, and 1% high and 13% for 53 coordination numbers. No formation energy or thermal conductivity was compared.", "properties": {"density": {"bar": "met", "least_change_taken_as_resolved": "12%"}, "Young's modulus": {"bar": "missed, with an error in a change of 21% (23% among films), against a bar of 11% and 64% for predicting no change", "least_change_taken_as_resolved": "26%"}, "refractive index": {"bar": "missed, with an error in a change of 4.1% among films, against a bar of 3.5% and 19% for predicting no change", "least_change_taken_as_resolved": "7%"}, "dielectric constant κ": {"bar": "missed, with an error in a change of 37% (45% among films), against a bar of 15% and 90% for predicting no change", "least_change_taken_as_resolved": "57%"}, "mean bond length": {"bar": "missed, with an error in a change of 2.7% among films, against a bar of 2% and 22% for predicting no change", "least_change_taken_as_resolved": "4%"}, "mean coordination number": {"bar": "missed, with an error in a change of 13% (15% among films), against a bar of 10% and 69% for predicting no change", "least_change_taken_as_resolved": "17%"}}}, "atoms_in_the_cell": {"In": 16, "O": 63, "Sn": 14, "Zn": 11}, "density_g_per_cm3": 6.647, "youngs_modulus_gpa": 108.477, "mean_coordination": 5.415, "mean_bond_length_angstrom": 2.097, "formation_energy_ev_per_atom": -1.724, "bulk_modulus_gpa": 122.114, "shear_modulus_gpa": 40.119, "failures": [], "structure_from_the_learned_potential": {"cubic_cell_side_angstrom": 10.935, "positions_angstrom": {"In": [[1.156, 5.428, 0.947], [6.547, 0.373, 4.283], [2.305, 10.276, 1.92], [1.619, 4.743, 6.639], [4.022, 5.246, 3.45], [10.362, 5.082, 3.679], [8.821, 2.087, 6.548], [9.896, 9.003, 9.678], [0.856, 8.68, 6.778], [5.525, 10.374, 7.438], [2.404, 10.298, 9.148], [3.89, 6.897, 6.415], [1.04, 1.52, 7.148], [8.343, 7.584, 3.86], [4.041, 2.745, 5.545], [8.762, 6.621, 0.54]], "O": [[8.566, 0.124, 3.24], [4.991, 8.907, 9.078], [9.347, 10.737, 8.618], [5.721, 6.358, 7.372], [7.218, 2.407, 0.384], [1.997, 5.645, 2.896], [3.229, 9.638, 0.071], [0.779, 3.943, 4.745], [1.298, 9.421, 4.762], [8.242, 5.22, 7.726], [4.012, 9.053, 6.462], [5.983, 5.301, 4.697], [6.18, 0.323, 2.182], [3.487, 4.867, 5.545], [0.436, 3.941, 10.092], [3.576, 3.083, 3.417], [8.784, 8.281, 1.91], [8.887, 5.965, 5.017], [8.904, 3.478, 2.88], [1.133, 8.678, 8.888], [6.715, 9.04, 3.654], [10.829, 1.553, 3.657], [9.831, 1.919, 0.416], [10.211, 0.427, 6.108], [9.315, 9.122, 5.025], [9.849, 8.282, 7.472], [6.042, 9.047, 0.685], [3.722, 7.333, 4.372], [1.888, 10.555, 7.069], [2.245, 1.364, 5.044], [6.609, 0.244, 9.304], [5.638, 4.233, 1.953], [4.8, 3.683, 9.84], [2.575, 6.235, 10.656], [1.966, 8.199, 2.003], [0.941, 3.49, 1.719], [7.054, 8.856, 7.294], [7.859, 3.511, 5.459], [8.745, 10.398, 0.245], [1.456, 6.905, 5.869], [10.591, 3.087, 7.225], [4.118, 0.473, 8.725], [8.439, 2.561, 8.674], [2.627, 2.883, 7.326], [6.189, 2.395, 3.652], [2.863, 6.015, 8.042], [4.838, 0.603, 5.664], [7.558, 5.988, 2.398], [0.165, 10.15, 2.288], [3.76, 10.085, 3.411], [10.132, 5.4, 1.57], [1.946, 1.301, 1.617], [1.179, 1.058, 9.453], [5.495, 3.153, 7.035], [5.843, 6.131, 10.162], [8.188, 7.729, 9.786], [8.492, 4.751, 10.362], [4.568, 6.899, 2.011], [10.701, 7.492, 10.893], [4.398, 1.229, 0.421], [0.031, 5.685, 7.976], [7.465, 0.43, 6.244], [10.72, 7.225, 3.475]], "Sn": [[7.538, 9.833, 1.772], [3.116, 10.442, 5.286], [8.732, 9.875, 6.837], [5.128, 10.468, 10.524], [10.453, 10.562, 4.13], [6.456, 7.575, 8.862], [8.292, 1.046, 10.031], [0.895, 2.189, 0.13], [9.774, 4.198, 8.788], [6.642, 4.715, 6.573], [5.557, 2.197, 1.661], [1.623, 2.549, 3.4], [7.166, 4.199, 3.53], [1.744, 7.418, 3.879]], "Zn": [[4.229, 2.436, 8.56], [6.653, 3.986, 10.087], [3.394, 7.71, 0.697], [9.49, 6.46, 6.796], [9.412, 1.602, 2.338], [10.832, 8.323, 1.751], [4.916, 8.433, 3.214], [9.153, 3.747, 0.941], [4.015, 5.367, 9.482], [6.004, 6.07, 1.144], [1.345, 6.731, 9.162]]}}, "structure_relaxed_by_dft": {"cubic_cell_side_angstrom": 10.93, "positions_angstrom": {"In": [[1.149, 5.437, 0.952], [6.535, 0.372, 4.275], [2.304, 10.271, 1.919], [1.622, 4.748, 6.643], [4.017, 5.249, 3.447], [10.339, 5.073, 3.685], [8.814, 2.087, 6.546], [9.894, 8.989, 9.67], [0.859, 8.679, 6.776], [5.532, 10.383, 7.433], [2.404, 10.296, 9.142], [3.898, 6.902, 6.417], [1.041, 1.52, 7.144], [8.325, 7.579, 3.859], [4.04, 2.748, 5.547], [8.761, 6.611, 0.544]], "O": [[8.555, 0.118, 3.244], [4.986, 8.904, 9.067], [9.347, 10.738, 8.613], [5.739, 6.373, 7.35], [7.223, 2.404, 0.387], [1.992, 5.639, 2.901], [3.225, 9.627, 0.072], [0.774, 3.949, 4.754], [1.297, 9.42, 4.752], [8.236, 5.22, 7.728], [4.024, 9.057, 6.456], [5.978, 5.293, 4.693], [6.173, 0.32, 2.161], [3.487, 4.868, 5.544], [0.433, 3.94, 10.088], [3.567, 3.081, 3.419], [8.778, 8.268, 1.912], [8.865, 5.965, 5.025], [8.896, 3.466, 2.871], [1.122, 8.683, 8.894], [6.706, 9.033, 3.654], [10.816, 1.552, 3.656], [9.832, 1.911, 0.41], [10.21, 0.42, 6.106], [9.301, 9.114, 5.02], [9.849, 8.284, 7.472], [6.047, 9.031, 0.673], [3.712, 7.34, 4.377], [1.895, 10.549, 7.067], [2.232, 1.361, 5.045], [6.612, 0.237, 9.315], [5.623, 4.229, 1.948], [4.813, 3.679, 9.844], [2.579, 6.22, 10.657], [1.971, 8.194, 2.013], [0.944, 3.494, 1.72], [7.061, 8.859, 7.297], [7.861, 3.51, 5.448], [8.751, 10.382, 0.246], [1.449, 6.901, 5.873], [10.587, 3.086, 7.225], [4.119, 0.475, 8.714], [8.432, 2.562, 8.673], [2.629, 2.883, 7.326], [6.183, 2.386, 3.643], [2.869, 6.019, 8.039], [4.834, 0.615, 5.66], [7.548, 5.978, 2.393], [0.161, 10.144, 2.281], [3.766, 10.093, 3.408], [10.124, 5.391, 1.577], [1.945, 1.3, 1.622], [1.18, 1.06, 9.45], [5.495, 3.161, 7.037], [5.838, 6.131, 10.146], [8.19, 7.724, 9.786], [8.493, 4.755, 10.353], [4.571, 6.893, 2.014], [10.707, 7.469, 10.886], [4.387, 1.227, 0.406], [0.031, 5.691, 7.977], [7.454, 0.432, 6.241], [10.704, 7.217, 3.479]], "Sn": [[7.534, 9.821, 1.767], [3.117, 10.442, 5.284], [8.733, 9.877, 6.83], [5.122, 10.456, 10.522], [10.448, 10.554, 4.128], [6.459, 7.578, 8.857], [8.3, 1.042, 10.028], [0.9, 2.19, 0.134], [9.773, 4.203, 8.781], [6.647, 4.717, 6.566], [5.553, 2.197, 1.641], [1.614, 2.554, 3.407], [7.157, 4.189, 3.52], [1.733, 7.41, 3.884]], "Zn": [[4.227, 2.435, 8.563], [6.672, 3.976, 10.056], [3.397, 7.702, 0.696], [9.484, 6.467, 6.796], [9.394, 1.592, 2.333], [10.827, 8.314, 1.751], [4.906, 8.432, 3.214], [9.151, 3.74, 0.936], [4.013, 5.363, 9.481], [5.991, 6.049, 1.128], [1.348, 6.739, 9.166]]}}, "run_times": ["melt and quench on the learned potential PET-MAD-S 1.6 (with VASP's single points, to correct its pressure), 6 runs (99 to 104 atoms): 3,234 to 6,185 s each on 16 vCPUs (AMD EPYC, Intel Xeon).", "r²SCAN+rVV10 relaxation in VASP, 6 runs (99 to 104 atoms): 733 to 4,435 s each on 16 vCPUs (AMD EPYC, Intel Xeon).", "r²SCAN response to a field in VASP, 4 runs (99 to 104 atoms): 2,604 to 2,974 s each on 16 vCPUs (AMD EPYC).", "r²SCAN+rVV10 force constants in VASP, 4 runs (99 to 104 atoms): 1,396 to 2,938 s each on 16 vCPUs (AMD EPYC, Intel Xeon).", "r²SCAN+rVV10 elastic constants in VASP, 6 runs (99 to 104 atoms): 2,105 to 3,846 s each on 16 vCPUs (AMD EPYC, Intel Xeon).", "HSE06 levels in VASP, 4 runs (99 to 104 atoms): 216 to 316 s each on 16 vCPUs (AMD EPYC, Intel Xeon).", "r²SCAN optical spectrum in VASP, 4 runs (99 to 104 atoms): 1,192 to 1,994 s each on 16 vCPUs (AMD EPYC, Intel Xeon)."]}